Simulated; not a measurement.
{"formula": "Zr3NbO", "space_group": "Pm-3m", "property": "plasma frequency and Fermi velocity", "method": {"name": "r²SCAN", "program": "The DFT code and BoltzTraP2 26.3.1", "known_error": "In our tests on 28 metals, its plasma frequencies missed the measured ones by 13% in the median and were mostly too high, most of all in the magnets Fe and FeSn, at 1.7 and 2.6 times the measured."}, "notes": ["BoltzTraP2 interpolated the bands from 110 irreducible k-points. The sums over the Fermi surface are at 300 K, without spin–orbit coupling. The plasma frequency is Drude's, unscreened. All electrons are taken to have one mean free path λ, which isn't calculated. Correlations that make electrons heavier are left out."], "values": {"plasma_frequency_eV": 4.71, "rms_fermi_velocity_1e5_m_per_s": 5.35, "resistivity_times_mean_free_path_1e-16_ohm_m2": 12.3}, "structure": {"cell": {"a": 4.487}, "sites": [["Zr", "3c", 0, 0.5, 0.5], ["Nb", "1a", 0, 0, 0], ["O", "1b", 0.5, 0.5, 0.5]], "relaxed_in": "r²SCAN", "starting_structure": "a calculated one from the Alexandria database"}, "ground_state": {"method": "r²SCAN", "program": "dft", "energy_above_hull_meV_per_atom": 96, "magnetic_order": "none"}, "notes_on_the_results": {"notes": ["On their own k-mesh, these sums have 0.54 states per eV and atom at the Fermi level."]}, "run_times": {"this_property": ["r²SCAN single point with band energies, 3 runs (5 atoms, 500 k-points): from 7 s (bands at 44 k-points) to 13 s (bands at 320 k-points) on 4 vCPUs (AMD EPYC), summing to 31 s.", "BoltzTraP2, band interpolation and Boltzmann transport, 2 runs (5 atoms, 6 bands): 6 s (44 irreducible k-points) and 7 s (110 irreducible k-points) on 4 vCPUs (AMD EPYC).", "Together these used 2.9 vCPU-minutes."]}}